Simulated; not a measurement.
{"material": "amorphous Tm₂O₃ on monolayer WS₂", "family": "amorphous insulators on monolayer channels", "design": {"channel": "WS2", "host": "Tm", "guest": null, "share": 0.3, "nitrogen": 0}, "what": "one periodic stack of partly crystallised Tm₂O₃ and monolayer WS₂, with two interfaces", "formula": "Tm44W12H8O70S24", "method": "A stack is periodic, with one perfect trigonal prismatic sheet of 12 formula units between the two faces of a film of the insulator. The film was melted and quenched alone by the learned potential PET-MAD, with every mass set to 25 u, and four hydrogens on each face, which extra anions balance (two H₂O in an oxide). Restraints kept it within 21 Å, the anions apart, and each hydrogen on an anion near its face. That potential, with D3's dispersion, laid the sheet on the film and set the stack's height. Then r²SCAN+rVV10 relaxed its atoms for up to about eight steps at Γ, and r²SCAN at one other k-point lined up the sheet and the film's middle by the potentials at their atoms. The insulator's edges are medians over 6 cells of the glass alone, which PET-MAD quenched and r²SCAN relaxed. They are from PBE0 with 1/ε∞ of exact exchange, in one snapshot of PET-MAD's zero-point and 300 K vibrations. The sheet is cut from the 2H crystal, as r²SCAN+rVV10 relaxes that. Its edges are the free sheet's in HSE06, each moved as spin–orbit coupling moves r²SCAN's. The code is our DFT code, but for the crystal, the spin–orbit shifts and the glass's ε∞, which are VASP's.", "check_against_measurements": {"summary": "This method failed its check, against 20 barriers for holes by photoemission on MoS₂ and WS₂ of one or more layers. A change of insulator was 1.31 eV off (root mean square), where 0.5 was allowed and predicting no change gives 1.28. The values were 1.0 eV off, and the worst, one each of TiO₂ and ZnO, 2.5 eV. Three changes of channel on silica were 0.95 eV off, against 0.57. Six conduction edges by internal photoemission were from 0.4 eV too low to 1.4 eV too high. These figures are from before hydrogen was tethered to the anions in the melt. The channel's gap, which the barrier for electrons subtracts, is unchecked, as are the density, the permittivity and the bonds.", "properties": {}}, "known_limit": "Where our DFT code holds a lanthanide's 4f shell in the core, it uses pslibrary's PAW files with an added f projector. That projector was set by agreement with VASP, so a repeat in VASP isn't wholly independent.", "caveats": ["The barriers rest on the dipoles of the film's faces, which the potential and the assumed amount of hydrogen set, and the standard errors leave that out. The potential feels no long-range field, and nothing keeps a film unpolarised. So a stack's barriers are for the film's middle, between faces whose own can differ by 2 eV. An insulator that is grown on a sheet may meet it quite differently, and its screening of the sheet's gap isn't included.", "A stack has a gap if r²SCAN gives it over 0.3 eV at its one k-point. The others are averaged in, and the mean is unsound if they are the majority.", "The learned potential treated Tm as Lu. DFT has Tm with its 4f shell in the core, so the edges leave out any 4f levels.", "By our own rule, a cell is partly crystallised if its cations' strongest Bragg peak is over half a perfect crystal's. Glassy ones have 0.15 to 0.4 of it, and some lie between.", "The hybrid's gaps of these glasses can miss those of real films by about 2 eV either way. Silica's is 9.9 eV against a measured 8.9 (Afanas'ev and Stesmans, 2000).", "The quick quench leaves defects in some films, such as molecules of water, or silicon with under four anions."], "this_stack": {"electron_barrier_ev": 2.789, "hole_barrier_ev": 0.777, "r2scan_gap_at_one_k_point_ev": 1.916}, "mean_of_all_stacks": {"electron_barrier_ev": 2.866, "hole_barrier_ev": 0.7, "percent_with_a_gap": 100.0}, "partly_crystallised": true, "strongest_bragg_peak_of_the_cations": 0.628, "closest_pair_across_without_hydrogen": {"atoms": "S–O", "angstrom": 2.81}, "hydrogens_on_no_anion": 0, "oxygens_with_two_or_more_hydrogens": 0, "quench_ps": 15.0, "structure_from_learned_potential": {"lattice_angstrom": [[10.97, 0.0, 0.0], [-5.485, 9.5, 0.0], [0.0, 0.0, 22.392]], "sites_fractional": [["W", 0.149, 0.6548, 0.0641], ["S", 0.8181, 0.3206, 0.9966], ["S", 0.8175, 0.3201, 0.1345], ["W", 0.3157, 0.9864, 0.0643], ["S", 0.9804, 0.6545, 0.9957], ["S", 0.9826, 0.6536, 0.1346], ["W", 0.1497, 0.1528, 0.0647], ["S", 0.8157, 0.8203, 0.9961], ["S", 0.8156, 0.8216, 0.1361], ["W", 0.3174, 0.4873, 0.0641], ["S", 0.9822, 0.1522, 0.9953], ["S", 0.9839, 0.1539, 0.1345], ["W", 0.4814, 0.819, 0.0647], ["S", 0.1493, 0.4872, 0.9942], ["S", 0.1516, 0.4899, 0.1326], ["W", 0.4819, 0.3191, 0.0652], ["S", 0.1485, 0.9855, 0.9951], ["S", 0.1512, 0.9883, 0.1352], ["W", 0.6494, 0.6549, 0.0664], ["S", 0.3165, 0.3195, 0.9948], ["S", 0.3154, 0.3204, 0.134], ["W", 0.8158, 0.9868, 0.0655], ["S", 0.4846, 0.6541, 0.9948], ["S", 0.4815, 0.6532, 0.1349], ["W", 0.6486, 0.1535, 0.0646], ["S", 0.316, 0.8193, 0.9941], ["S", 0.3153, 0.8198, 0.1343], ["W", 0.8161, 0.4874, 0.0657], ["S", 0.483, 0.1542, 0.9946], ["S", 0.4818, 0.1524, 0.1344], ["W", 0.9827, 0.8214, 0.066], ["S", 0.6485, 0.4893, 0.9978], ["S", 0.648, 0.4852, 0.1354], ["W", 0.9843, 0.3199, 0.0649], ["S", 0.6493, 0.9868, 0.9952], ["S", 0.6464, 0.9869, 0.134], ["O", 0.9126, 0.0733, 0.694], ["O", 0.6955, 0.5831, 0.2706], ["Tm", 0.5562, 0.657, 0.8013], ["O", 0.7148, 0.7746, 0.7311], ["O", 0.0056, 0.592, 0.5229], ["O", 0.8996, 0.6656, 0.7014], ["Tm", 0.4864, 0.0145, 0.5514], ["O", 0.9837, 0.254, 0.8318], ["O", 0.055, 0.3484, 0.2549], ["Tm", 0.9474, 0.5336, 0.4316], ["O", 0.8036, 0.0731, 0.2571], ["O", 0.7061, 0.5746, 0.8035], ["Tm", 0.9435, 0.9054, 0.7151], ["O", 0.3933, 0.6776, 0.6313], ["O", 0.837, 0.2913, 0.6648], ["Tm", 0.191, 0.3112, 0.8106], ["O", 0.7859, 0.4138, 0.3539], ["O", 0.5082, 0.4704, 0.614], ["O", 0.6976, 0.1901, 0.8223], ["O", 0.2224, 0.1776, 0.7513], ["Tm", 0.8605, 0.2054, 0.7496], ["Tm", 0.6483, 0.2297, 0.4221], ["O", 0.6526, 0.7662, 0.4827], ["O", 0.8731, 0.3168, 0.464], ["Tm", 0.9099, 0.0212, 0.3295], ["O", 0.4146, 0.182, 0.5155], ["Tm", 0.0431, 0.2447, 0.6344], ["O", 0.3577, 0.6694, 0.5001], ["O", 0.1594, 0.6378, 0.395], ["Tm", 0.596, 0.1734, 0.6715], ["Tm", 0.3099, 0.8336, 0.4401], ["O", 0.4828, 0.7918, 0.2548], ["Tm", 0.1844, 0.3296, 0.3252], ["O", 0.1561, 0.1407, 0.8744], ["Tm", 0.6454, 0.9181, 0.4146], ["Tm", 0.3392, 0.2603, 0.4444], ["O", 0.8984, 0.703, 0.4033], ["Tm", 0.508, 0.6405, 0.5594], ["Tm", 0.3756, 0.5768, 0.4193], ["Tm", 0.8485, 0.2888, 0.2976], ["Tm", 0.0325, 0.9323, 0.4392], ["O", 0.162, 0.6695, 0.7528], ["O", 0.6498, 0.0397, 0.7188], ["O", 0.5837, 0.345, 0.707], ["Tm", 0.2109, 0.0521, 0.5671], ["O", 0.4422, 0.7848, 0.3803], ["Tm", 0.2091, 0.6509, 0.566], ["O", 0.5275, 0.5229, 0.3716], ["O", 0.8739, 0.0056, 0.4357], ["O", 0.8698, 0.4322, 0.7749], ["Tm", 0.5574, 0.6666, 0.2942], ["O", 0.7872, 0.5028, 0.6049], ["Tm", 0.933, 0.6496, 0.7985], ["O", 0.0796, 0.9222, 0.645], ["O", 0.2199, 0.2246, 0.6156], ["O", 0.0343, 0.5893, 0.8688], ["O", 0.0789, 0.8785, 0.7781], ["Tm", 0.8672, 0.3576, 0.5609], ["O", 0.4784, 0.4765, 0.4905], ["O", 0.328, 0.5444, 0.3177], ["Tm", 0.5837, 0.3665, 0.3033], ["O", 0.1469, 0.1279, 0.4895], ["O", 0.5375, 0.0142, 0.4602], ["O", 0.424, 0.2852, 0.8437], ["O", 0.4128, 0.0597, 0.7519], ["Tm", 0.9, 0.6929, 0.307], ["O", 0.5905, 0.8372, 0.8579], ["O", 0.3411, 0.2644, 0.2749], ["O", 0.6165, 0.9295, 0.5829], ["O", 0.1347, 0.1277, 0.3684], ["O", 0.644, 0.2224, 0.5759], ["O", 0.7104, 0.4388, 0.4716], ["Tm", 0.6281, 0.347, 0.8023], ["O", 0.972, 0.2412, 0.3581], ["Tm", 0.2984, 0.5825, 0.7158], ["O", 0.1051, 0.3769, 0.7205], ["O", 0.0746, 0.4465, 0.6043], ["O", 0.4448, 0.5031, 0.728], ["Tm", 0.2261, 0.8847, 0.6977], ["O", 0.7234, 0.405, 0.8899], ["Tm", 0.246, 0.0403, 0.3211], ["O", 0.016, 0.911, 0.2956], ["Tm", 0.2631, 0.0524, 0.8211], ["O", 0.3144, 0.5396, 0.8239], ["O", 0.9228, 0.1655, 0.5521], ["O", 0.3818, 0.046, 0.6324], ["Tm", 0.9832, 0.5095, 0.6882], ["O", 0.3358, 0.9071, 0.8528], ["O", 0.2184, 0.3708, 0.4229], ["Tm", 0.6093, 0.8529, 0.6739], ["O", 0.0493, 0.6296, 0.2731], ["Tm", 0.9544, 0.7158, 0.5923], ["Tm", 0.5303, 0.9783, 0.8037], ["O", 0.3483, 0.932, 0.2926], ["Tm", 0.6808, 0.6058, 0.4372], ["O", 0.4668, 0.224, 0.377], ["O", 0.4621, 0.7766, 0.7531], ["O", 0.2651, 0.868, 0.5313], ["O", 0.1269, 0.7061, 0.6389], ["Tm", 0.0103, 0.2235, 0.4565], ["Tm", 0.8058, 0.9326, 0.5444], ["O", 0.7218, 0.8253, 0.3458], ["Tm", 0.2433, 0.6878, 0.8424], ["O", 0.2175, 0.9448, 0.4063], ["Tm", 0.5814, 0.3775, 0.5511], ["O", 0.6433, 0.2347, 0.2579], ["Tm", 0.5624, 0.0096, 0.272], ["O", 0.6833, 0.0964, 0.3548], ["Tm", 0.3693, 0.3014, 0.6851], ["Tm", 0.28, 0.7106, 0.3048], ["Tm", 0.6758, 0.5746, 0.6812], ["O", 0.7253, 0.7566, 0.6111], ["Tm", 0.8941, 0.3668, 0.8687], ["O", 0.9695, 0.8701, 0.5295], ["H", 0.0423, 0.627, 0.2299], ["H", 0.843, 0.0832, 0.2177], ["H", 0.093, 0.3987, 0.2181], ["H", 0.3299, 0.2688, 0.2321], ["H", 0.6303, 0.8637, 0.8971], ["H", 0.4299, 0.2989, 0.8863], ["H", 0.7328, 0.4891, 0.9072], ["H", 0.0655, 0.0977, 0.8932]]}, "structure_after_r2scan": {"lattice_angstrom": [[10.97, 0.0, 0.0], [-5.485, 9.5, 0.0], [0.0, 0.0, 22.392]], "sites_fractional": [["W", 0.1127, 0.6416, 0.0617], ["S", 0.7806, 0.3061, 0.9938], ["S", 0.782, 0.3067, 0.1332], ["W", 0.2801, 0.9727, 0.0623], ["S", 0.9442, 0.6409, 0.9929], ["S", 0.9463, 0.6402, 0.1331], ["W", 0.1142, 0.1391, 0.0617], ["S", 0.7791, 0.8062, 0.9937], ["S", 0.7795, 0.8074, 0.1343], ["W", 0.2819, 0.4742, 0.0617], ["S", 0.9457, 0.1381, 0.9922], ["S", 0.9493, 0.1407, 0.1317], ["W", 0.4459, 0.8057, 0.0632], ["S", 0.1136, 0.4739, 0.9917], ["S", 0.1151, 0.4763, 0.1301], ["W", 0.4466, 0.3063, 0.0626], ["S", 0.1123, 0.9709, 0.9924], ["S", 0.1152, 0.9744, 0.133], ["W", 0.6123, 0.6398, 0.0642], ["S", 0.2809, 0.3069, 0.9919], ["S", 0.2794, 0.3068, 0.1319], ["W", 0.7793, 0.9733, 0.0634], ["S", 0.4487, 0.6412, 0.9923], ["S", 0.4449, 0.6387, 0.1336], ["W", 0.6135, 0.1401, 0.0633], ["S", 0.2804, 0.8059, 0.9919], ["S", 0.2789, 0.8061, 0.1329], ["W", 0.7797, 0.4732, 0.0633], ["S", 0.4474, 0.1401, 0.9922], ["S", 0.4459, 0.1392, 0.133], ["W", 0.9464, 0.8071, 0.0638], ["S", 0.6131, 0.4749, 0.994], ["S", 0.6119, 0.4713, 0.1337], ["W", 0.9472, 0.3059, 0.0625], ["S", 0.6126, 0.9733, 0.9933], ["S", 0.6116, 0.9734, 0.1335], ["O", 0.9101, 0.069, 0.692], ["O", 0.704, 0.5838, 0.2682], ["Tm", 0.558, 0.6563, 0.8032], ["O", 0.7193, 0.7763, 0.7335], ["O", 0.0167, 0.5922, 0.5237], ["O", 0.9088, 0.6732, 0.7039], ["Tm", 0.5016, 0.0147, 0.5552], ["O", 0.9986, 0.2658, 0.8357], ["O", 0.0612, 0.3417, 0.2524], ["Tm", 0.96, 0.5376, 0.4326], ["O", 0.806, 0.0678, 0.2593], ["O", 0.7058, 0.5723, 0.8054], ["Tm", 0.9512, 0.907, 0.7144], ["O", 0.4065, 0.6904, 0.6301], ["O", 0.8524, 0.2917, 0.6661], ["Tm", 0.2074, 0.3235, 0.81], ["O", 0.796, 0.4195, 0.353], ["O", 0.5234, 0.4836, 0.6148], ["O", 0.7112, 0.1933, 0.8292], ["O", 0.224, 0.174, 0.7515], ["Tm", 0.8754, 0.2099, 0.7524], ["Tm", 0.6586, 0.2321, 0.4263], ["O", 0.6734, 0.7738, 0.485], ["O", 0.8837, 0.3202, 0.4635], ["Tm", 0.919, 0.0193, 0.3309], ["O", 0.4308, 0.1899, 0.5167], ["Tm", 0.056, 0.2483, 0.637], ["O", 0.3744, 0.6816, 0.4997], ["O", 0.175, 0.6411, 0.395], ["Tm", 0.6172, 0.1888, 0.6727], ["Tm", 0.3259, 0.8408, 0.4407], ["O", 0.4907, 0.7904, 0.2517], ["Tm", 0.1956, 0.3298, 0.324], ["O", 0.1561, 0.1422, 0.8757], ["Tm", 0.6592, 0.9214, 0.4186], ["Tm", 0.3555, 0.2677, 0.4449], ["O", 0.9125, 0.7055, 0.4036], ["Tm", 0.5252, 0.653, 0.5598], ["Tm", 0.3853, 0.5804, 0.4195], ["Tm", 0.8574, 0.2885, 0.3], ["Tm", 0.0457, 0.9348, 0.4388], ["O", 0.1645, 0.667, 0.7505], ["O", 0.6583, 0.048, 0.7224], ["O", 0.6012, 0.359, 0.7069], ["Tm", 0.224, 0.0557, 0.5662], ["O", 0.4598, 0.7935, 0.377], ["Tm", 0.2208, 0.6569, 0.5666], ["O", 0.535, 0.5183, 0.3706], ["O", 0.8887, 0.0094, 0.4353], ["O", 0.8739, 0.4329, 0.7766], ["Tm", 0.5674, 0.6681, 0.2952], ["O", 0.8049, 0.5019, 0.6093], ["Tm", 0.9336, 0.6523, 0.8004], ["O", 0.0927, 0.9266, 0.6457], ["O", 0.2332, 0.2271, 0.617], ["O", 0.04, 0.5984, 0.8699], ["O", 0.0888, 0.8809, 0.7786], ["Tm", 0.8834, 0.3603, 0.5615], ["O", 0.492, 0.4866, 0.4906], ["O", 0.3375, 0.5462, 0.3168], ["Tm", 0.5928, 0.3668, 0.3046], ["O", 0.1616, 0.1342, 0.4889], ["O", 0.5493, 0.0164, 0.4628], ["O", 0.4225, 0.3007, 0.8447], ["O", 0.4521, 0.11, 0.7637], ["Tm", 0.9078, 0.6893, 0.3071], ["O", 0.6137, 0.8493, 0.857], ["O", 0.3518, 0.2663, 0.2741], ["O", 0.6336, 0.927, 0.5832], ["O", 0.1451, 0.129, 0.3681], ["O", 0.6582, 0.2259, 0.5757], ["O", 0.7237, 0.4464, 0.4725], ["Tm", 0.6229, 0.3334, 0.8032], ["O", 0.9837, 0.2417, 0.3574], ["Tm", 0.3028, 0.5848, 0.7102], ["O", 0.1162, 0.3721, 0.7245], ["O", 0.0926, 0.455, 0.6091], ["O", 0.4402, 0.4986, 0.731], ["Tm", 0.2302, 0.8817, 0.6978], ["O", 0.7283, 0.4183, 0.8906], ["Tm", 0.2582, 0.0429, 0.3214], ["O", 0.0256, 0.9089, 0.2965], ["Tm", 0.2694, 0.0603, 0.8219], ["O", 0.3271, 0.5476, 0.8319], ["O", 0.9396, 0.1751, 0.5525], ["O", 0.3984, 0.0486, 0.6381], ["Tm", 0.9809, 0.5136, 0.6878], ["O", 0.3413, 0.9105, 0.8512], ["O", 0.2303, 0.3744, 0.4215], ["Tm", 0.6262, 0.8657, 0.6773], ["O", 0.0544, 0.6214, 0.2709], ["Tm", 0.9602, 0.7208, 0.5929], ["Tm", 0.5418, 0.986, 0.8066], ["O", 0.3508, 0.9267, 0.291], ["Tm", 0.6927, 0.6114, 0.4357], ["O", 0.4776, 0.223, 0.3772], ["O", 0.4632, 0.7784, 0.7537], ["O", 0.2796, 0.8759, 0.5322], ["O", 0.1339, 0.7112, 0.6386], ["Tm", 0.0239, 0.2271, 0.4559], ["Tm", 0.8277, 0.9406, 0.5473], ["O", 0.7318, 0.8209, 0.3492], ["Tm", 0.2476, 0.6904, 0.8387], ["O", 0.2305, 0.9477, 0.4058], ["Tm", 0.597, 0.3861, 0.5529], ["O", 0.6478, 0.2275, 0.2593], ["Tm", 0.5688, 0.0045, 0.28], ["O", 0.699, 0.1027, 0.3594], ["Tm", 0.379, 0.2983, 0.6877], ["Tm", 0.2837, 0.7071, 0.3043], ["Tm", 0.6847, 0.5811, 0.6839], ["O", 0.7594, 0.7661, 0.6136], ["Tm", 0.9005, 0.3735, 0.8701], ["O", 0.9909, 0.8795, 0.5297], ["H", 0.0479, 0.6185, 0.2278], ["H", 0.8433, 0.0764, 0.2195], ["H", 0.1035, 0.4067, 0.2199], ["H", 0.3409, 0.2696, 0.2313], ["H", 0.6724, 0.8848, 0.8918], ["H", 0.4309, 0.3257, 0.8864], ["H", 0.7266, 0.5052, 0.8876], ["H", 0.0574, 0.1044, 0.8834]]}, "definitions": "The barrier for holes is the channel's valence edge less the insulator's, and that for electrons is the insulator's conduction edge less the channel's. By our own rule, the glass's valence edge passes over one filled level for every 20 anions, which in oxides usually puts it 0.2 to 0.7 eV under the highest, and with nitrogen can put it further. Its conduction edge passes over up to as many empty levels that are spread over fewer than ten atoms.", "run_times": ["r²SCAN and HSE06 on the channel in our DFT code, 2 runs (3 to 12 atoms): 22 to 28 s each on 16 vCPUs (AMD EPYC, Intel Xeon).", "melt, quench and vibrations of the glass with PET-MAD, 6 runs (100 atoms): 1,040 to 2,305 s each on 4 vCPUs (AMD EPYC, Intel Xeon).", "r²SCAN relaxation of the glass in our DFT code, 6 runs (100 atoms): 101 to 878 s each on 16 vCPUs (AMD EPYC, Intel Xeon).", "levels of the glass in our DFT code, once with HSE06 and twice with dielectric-dependent PBE0, 6 runs (100 atoms): 205 to 472 s each on 16 vCPUs (AMD EPYC, Intel Xeon).", "melt and quench of the film with PET-MAD, 16 runs (122 atoms): 722 to 2,474 s each on 4 vCPUs (AMD EPYC, Intel Xeon).", "relaxation of the sheet on the film with PET-MAD and D3, 16 runs (158 atoms): 423 to 664 s each on 4 vCPUs (AMD EPYC).", "r²SCAN+rVV10 relaxation of the stack in our DFT code, 16 runs (158 atoms): 76 to 179 s each on 16 vCPUs (AMD EPYC, Intel Xeon)."]}